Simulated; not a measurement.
{"series": "A molecule breaks one of a surface atom's bonds (the proton's relay: none; the surface: Si(100)-(2×1), with one F on each dimer atom; the site: 1; the bond: to *Si (a back bond); the atom's end groups: F₂; the atom's bonds to the solid: 2; the earlier steps: 1 × F₂)", "what_changes": "the etchant", "about": "These values are gathered from the members' own records, and the series may have further members that aren't given here. A pair of members is compared in the methods that have both. The methods disagree on it if two put it in opposite orders, each by more than any stated margin, and it's otherwise too close to tell if one is within that margin. Signs are counted likewise. A percentage is null where the mean size is within the margin. Agreement between methods doesn't show that they're right.", "quantities": [{"quantity": "the barrier from the lowest earlier minimum on the surface to the saddle, in eV", "methods_and_checks": ["Plane-wave PAW DFT on slabs in VASP 6.6.1, with no zero-point terms. A learned potential proposed the structures, r²SCAN+rVV10 converged them, and any other method is a single point on those. Where 17 saddles from the same search were set against experiments, mostly for small molecules on silicon and metals, r²SCAN+rVV10's energy from the gas was off by 0.38 eV on average (70% of their mean size), and too low in 16. Against seven measured activation energies of eliminations from silanes, halodisilanes and germanes in the gas, r²SCAN+rVV10 with zero-point terms was off by 0.18 eV on average (8%), and missed our mark on the changes between like reactions (0.28 eV off, or about 100% of their mean size). On those molecules ωB97M-V (7%) and CCSD(T) (5%) met our marks. The highest step of one atom's removal didn't predict the measured activation energies of eight whole etches of Si and SiO₂, and missed our mark. Three of those, all by halogens or their atoms, had a stage for which no path to a stable product was found, and the other five were off by 0.8 eV on average (about 80%). These checks, and any counts of repeated searches, are from calculations in our DFT code, another code. The quickest 26 of 28 steps that were searched afresh in both codes had the same sort of outcome, though in one a search found only a part of the path. Their r²SCAN+rVV10 barriers and other energies differed by a mean 0.018 eV (under 2%), and by at most 0.05 eV but for two reaction energies (0.13 and 0.28 eV), whose searches probably found different products. The other 2 weren't compared. RPBE has no dispersion term, so can put a state that dispersion binds, as it does a large adsorbed molecule, far too high. The methods' agreement is therefore also counted without it. A value “on a cluster” is a hybrid's on the slab, corrected to the named method on a cluster that is cut from it, and so isn't independent of that hybrid's."], "members": [{"member": "Br₂", "note": "Its own record lists a doubt.", "r²SCAN+rVV10": 0.64, "HSE06-D3(BJ)": 0.85, "rev-vdW-DF2": 0.52, "RPBE": 0.81, "ωB97M-V on a cluster": 1.3}, {"member": "Cl₂", "note": "Its own record lists a doubt. A search for the etchant's first reaction there has a record of its own. Its path was found by leading the etchant in along one line, and a free one may react elsewhere first. Its molecule's second half binds only later, and may well land elsewhere.", "r²SCAN+rVV10": 0.57, "CCSD(T) on a cluster": 1.16, "HSE06-D3(BJ)": 0.87, "rev-vdW-DF2": 0.46, "RPBE": 0.76, "ωB97M-V on a cluster": 1.31}, {"member": "HCl", "r²SCAN+rVV10": 1.68, "CCSD(T) on a cluster": 2.16, "HSE06-D3(BJ)": 1.84, "rev-vdW-DF2": 1.59, "RPBE": 1.72, "ωB97M-V on a cluster": 2.06}, {"member": "H₂O", "r²SCAN+rVV10": 1.07, "CCSD(T) on a cluster": 1.18, "HSE06-D3(BJ)": 1.02, "rev-vdW-DF2": 0.99, "RPBE": 1.0, "ωB97M-V on a cluster": 1.09}], "agreement": {"margin": 0.03, "all methods but RPBE and ωB97M-V on a cluster and CCSD(T) on a cluster": {"on_each_member's_sign": {"agree": 4, "disagree": 0}, "on_each_pair's_order": {"agree": 5, "disagree": 0, "too_close_to_tell": 1}}, "all methods": {"on_each_member's_sign": {"agree": 4, "disagree": 0}, "on_each_pair's_order": {"agree": 3, "disagree": 2, "too_close_to_tell": 1}}, "HSE06-D3(BJ) against r²SCAN+rVV10": {"on_each_member's_sign": {"agree": 4, "disagree": 0}, "on_each_pair's_order": {"agree": 5, "disagree": 0, "too_close_to_tell": 1}, "mean_difference": 0.155, "mean_absolute_difference_as_percent_of_the_mean_size": 18.2, "mean_absolute_difference_in_changes_between_members_as_percent_of_their_mean_size": 29.3}, "rev-vdW-DF2 against r²SCAN+rVV10": {"on_each_member's_sign": {"agree": 4, "disagree": 0}, "on_each_pair's_order": {"agree": 6, "disagree": 0}, "mean_difference": -0.1, "mean_absolute_difference_as_percent_of_the_mean_size": 10.1, "mean_absolute_difference_in_changes_between_members_as_percent_of_their_mean_size": 3.7}, "RPBE against r²SCAN+rVV10": {"on_each_member's_sign": {"agree": 4, "disagree": 0}, "on_each_pair's_order": {"agree": 6, "disagree": 0}, "mean_difference": 0.0825, "mean_absolute_difference_as_percent_of_the_mean_size": 11.9, "mean_absolute_difference_in_changes_between_members_as_percent_of_their_mean_size": 24.2}, "ωB97M-V on a cluster against r²SCAN+rVV10": {"on_each_member's_sign": {"agree": 4, "disagree": 0}, "on_each_pair's_order": {"agree": 3, "disagree": 2, "too_close_to_tell": 1}, "mean_difference": 0.45, "mean_absolute_difference_as_percent_of_the_mean_size": 45.5, "mean_absolute_difference_in_changes_between_members_as_percent_of_their_mean_size": 64.9}, "CCSD(T) on a cluster against r²SCAN+rVV10": {"on_each_member's_sign": {"agree": 3, "disagree": 0}, "on_each_pair's_order": {"agree": 2, "disagree": 0, "too_close_to_tell": 1}, "mean_difference": 0.393, "mean_absolute_difference_as_percent_of_the_mean_size": 35.5, "mean_absolute_difference_in_changes_between_members_as_percent_of_their_mean_size": 43.2}}}, {"quantity": "the largest rise on the whole way from the reactants to the products, any desorption included, in eV", "methods_and_checks": ["Plane-wave PAW DFT on slabs in VASP 6.6.1, with no zero-point terms. A learned potential proposed the structures, r²SCAN+rVV10 converged them, and any other method is a single point on those. Where 17 saddles from the same search were set against experiments, mostly for small molecules on silicon and metals, r²SCAN+rVV10's energy from the gas was off by 0.38 eV on average (70% of their mean size), and too low in 16. Against seven measured activation energies of eliminations from silanes, halodisilanes and germanes in the gas, r²SCAN+rVV10 with zero-point terms was off by 0.18 eV on average (8%), and missed our mark on the changes between like reactions (0.28 eV off, or about 100% of their mean size). On those molecules ωB97M-V (7%) and CCSD(T) (5%) met our marks. The highest step of one atom's removal didn't predict the measured activation energies of eight whole etches of Si and SiO₂, and missed our mark. Three of those, all by halogens or their atoms, had a stage for which no path to a stable product was found, and the other five were off by 0.8 eV on average (about 80%). These checks, and any counts of repeated searches, are from calculations in our DFT code, another code. The quickest 26 of 28 steps that were searched afresh in both codes had the same sort of outcome, though in one a search found only a part of the path. Their r²SCAN+rVV10 barriers and other energies differed by a mean 0.018 eV (under 2%), and by at most 0.05 eV but for two reaction energies (0.13 and 0.28 eV), whose searches probably found different products. The other 2 weren't compared. RPBE has no dispersion term, so can put a state that dispersion binds, as it does a large adsorbed molecule, far too high. The methods' agreement is therefore also counted without it. A value “on a cluster” is a hybrid's on the slab, corrected to the named method on a cluster that is cut from it, and so isn't independent of that hybrid's."], "members": [{"member": "Br₂", "note": "Its own record lists a doubt.", "r²SCAN+rVV10": 0.64, "HSE06-D3(BJ)": 0.85, "rev-vdW-DF2": 0.52, "RPBE": 1.0, "ωB97M-V on a cluster": 1.3}, {"member": "Cl₂", "note": "Its own record lists a doubt. A search for the etchant's first reaction there has a record of its own. Its path was found by leading the etchant in along one line, and a free one may react elsewhere first. Its molecule's second half binds only later, and may well land elsewhere.", "r²SCAN+rVV10": 0.57, "CCSD(T) on a cluster": 1.16, "HSE06-D3(BJ)": 0.87, "rev-vdW-DF2": 0.46, "RPBE": 0.93, "ωB97M-V on a cluster": 1.31}, {"member": "HCl", "r²SCAN+rVV10": 1.68, "CCSD(T) on a cluster": 2.16, "HSE06-D3(BJ)": 1.84, "rev-vdW-DF2": 1.59, "RPBE": 1.93, "ωB97M-V on a cluster": 2.06}, {"member": "H₂O", "r²SCAN+rVV10": 1.07, "CCSD(T) on a cluster": 1.18, "HSE06-D3(BJ)": 1.02, "rev-vdW-DF2": 0.99, "RPBE": 1.0, "ωB97M-V on a cluster": 1.09}], "agreement": {"margin": 0.03, "all methods but RPBE and ωB97M-V on a cluster and CCSD(T) on a cluster": {"on_each_member's_sign": {"agree": 4, "disagree": 0}, "on_each_pair's_order": {"agree": 5, "disagree": 0, "too_close_to_tell": 1}}, "all methods": {"on_each_member's_sign": {"agree": 4, "disagree": 0}, "on_each_pair's_order": {"agree": 3, "disagree": 2, "too_close_to_tell": 1}}, "HSE06-D3(BJ) against r²SCAN+rVV10": {"on_each_member's_sign": {"agree": 4, "disagree": 0}, "on_each_pair's_order": {"agree": 5, "disagree": 0, "too_close_to_tell": 1}, "mean_difference": 0.155, "mean_absolute_difference_as_percent_of_the_mean_size": 18.2, "mean_absolute_difference_in_changes_between_members_as_percent_of_their_mean_size": 29.3}, "rev-vdW-DF2 against r²SCAN+rVV10": {"on_each_member's_sign": {"agree": 4, "disagree": 0}, "on_each_pair's_order": {"agree": 6, "disagree": 0}, "mean_difference": -0.1, "mean_absolute_difference_as_percent_of_the_mean_size": 10.1, "mean_absolute_difference_in_changes_between_members_as_percent_of_their_mean_size": 3.7}, "RPBE against r²SCAN+rVV10": {"on_each_member's_sign": {"agree": 4, "disagree": 0}, "on_each_pair's_order": {"agree": 5, "disagree": 0, "too_close_to_tell": 1}, "mean_difference": 0.225, "mean_absolute_difference_as_percent_of_the_mean_size": 26.3, "mean_absolute_difference_in_changes_between_members_as_percent_of_their_mean_size": 37.2}, "ωB97M-V on a cluster against r²SCAN+rVV10": {"on_each_member's_sign": {"agree": 4, "disagree": 0}, "on_each_pair's_order": {"agree": 3, "disagree": 2, "too_close_to_tell": 1}, "mean_difference": 0.45, "mean_absolute_difference_as_percent_of_the_mean_size": 45.5, "mean_absolute_difference_in_changes_between_members_as_percent_of_their_mean_size": 64.9}, "CCSD(T) on a cluster against r²SCAN+rVV10": {"on_each_member's_sign": {"agree": 3, "disagree": 0}, "on_each_pair's_order": {"agree": 2, "disagree": 0, "too_close_to_tell": 1}, "mean_difference": 0.393, "mean_absolute_difference_as_percent_of_the_mean_size": 35.5, "mean_absolute_difference_in_changes_between_members_as_percent_of_their_mean_size": 43.2}}}, {"quantity": "the saddle's energy from the gas, in eV", "methods_and_checks": ["Plane-wave PAW DFT on slabs in VASP 6.6.1, with no zero-point terms. A learned potential proposed the structures, r²SCAN+rVV10 converged them, and any other method is a single point on those. Where 17 saddles from the same search were set against experiments, mostly for small molecules on silicon and metals, r²SCAN+rVV10's energy from the gas was off by 0.38 eV on average (70% of their mean size), and too low in 16. Against seven measured activation energies of eliminations from silanes, halodisilanes and germanes in the gas, r²SCAN+rVV10 with zero-point terms was off by 0.18 eV on average (8%), and missed our mark on the changes between like reactions (0.28 eV off, or about 100% of their mean size). On those molecules ωB97M-V (7%) and CCSD(T) (5%) met our marks. The highest step of one atom's removal didn't predict the measured activation energies of eight whole etches of Si and SiO₂, and missed our mark. Three of those, all by halogens or their atoms, had a stage for which no path to a stable product was found, and the other five were off by 0.8 eV on average (about 80%). These checks, and any counts of repeated searches, are from calculations in our DFT code, another code. The quickest 26 of 28 steps that were searched afresh in both codes had the same sort of outcome, though in one a search found only a part of the path. Their r²SCAN+rVV10 barriers and other energies differed by a mean 0.018 eV (under 2%), and by at most 0.05 eV but for two reaction energies (0.13 and 0.28 eV), whose searches probably found different products. The other 2 weren't compared. RPBE has no dispersion term, so can put a state that dispersion binds, as it does a large adsorbed molecule, far too high. The methods' agreement is therefore also counted without it. A value “on a cluster” is a hybrid's on the slab, corrected to the named method on a cluster that is cut from it, and so isn't independent of that hybrid's."], "members": [{"member": "Br₂", "note": "Its own record lists a doubt.", "r²SCAN+rVV10": 0.37, "HSE06-D3(BJ)": 0.57, "rev-vdW-DF2": 0.28, "RPBE": 1.0, "ωB97M-V on a cluster": 1.04}, {"member": "Cl₂", "note": "Its own record lists a doubt. A search for the etchant's first reaction there has a record of its own. Its path was found by leading the etchant in along one line, and a free one may react elsewhere first. Its molecule's second half binds only later, and may well land elsewhere.", "r²SCAN+rVV10": 0.33, "CCSD(T) on a cluster": 0.96, "HSE06-D3(BJ)": 0.65, "rev-vdW-DF2": 0.26, "RPBE": 0.93, "ωB97M-V on a cluster": 1.09}, {"member": "HCl", "r²SCAN+rVV10": 1.46, "CCSD(T) on a cluster": 1.98, "HSE06-D3(BJ)": 1.65, "rev-vdW-DF2": 1.41, "RPBE": 1.93, "ωB97M-V on a cluster": 1.87}, {"member": "H₂O", "r²SCAN+rVV10": 0.51, "CCSD(T) on a cluster": 0.71, "HSE06-D3(BJ)": 0.57, "rev-vdW-DF2": 0.51, "RPBE": 1.02, "ωB97M-V on a cluster": 0.58}], "agreement": {"margin": 0.03, "all methods but RPBE and ωB97M-V on a cluster and CCSD(T) on a cluster": {"on_each_member's_sign": {"agree": 4, "disagree": 0}, "on_each_pair's_order": {"agree": 3, "disagree": 2, "too_close_to_tell": 1}}, "all methods": {"on_each_member's_sign": {"agree": 4, "disagree": 0}, "on_each_pair's_order": {"agree": 3, "disagree": 3}}, "HSE06-D3(BJ) against r²SCAN+rVV10": {"on_each_member's_sign": {"agree": 4, "disagree": 0}, "on_each_pair's_order": {"agree": 3, "disagree": 2, "too_close_to_tell": 1}, "mean_difference": 0.192, "mean_absolute_difference_as_percent_of_the_mean_size": 28.8, "mean_absolute_difference_in_changes_between_members_as_percent_of_their_mean_size": 22.4}, "rev-vdW-DF2 against r²SCAN+rVV10": {"on_each_member's_sign": {"agree": 4, "disagree": 0}, "on_each_pair's_order": {"agree": 5, "disagree": 0, "too_close_to_tell": 1}, "mean_difference": -0.0525, "mean_absolute_difference_as_percent_of_the_mean_size": 7.9, "mean_absolute_difference_in_changes_between_members_as_percent_of_their_mean_size": 8.2}, "RPBE against r²SCAN+rVV10": {"on_each_member's_sign": {"agree": 4, "disagree": 0}, "on_each_pair's_order": {"agree": 5, "disagree": 0, "too_close_to_tell": 1}, "mean_difference": 0.552, "mean_absolute_difference_as_percent_of_the_mean_size": 82.8, "mean_absolute_difference_in_changes_between_members_as_percent_of_their_mean_size": 16.1}, "ωB97M-V on a cluster against r²SCAN+rVV10": {"on_each_member's_sign": {"agree": 4, "disagree": 0}, "on_each_pair's_order": {"agree": 3, "disagree": 3}, "mean_difference": 0.478, "mean_absolute_difference_as_percent_of_the_mean_size": 71.5, "mean_absolute_difference_in_changes_between_members_as_percent_of_their_mean_size": 66.0}, "CCSD(T) on a cluster against r²SCAN+rVV10": {"on_each_member's_sign": {"agree": 3, "disagree": 0}, "on_each_pair's_order": {"agree": 2, "disagree": 1}, "mean_difference": 0.45, "mean_absolute_difference_as_percent_of_the_mean_size": 58.7, "mean_absolute_difference_in_changes_between_members_as_percent_of_their_mean_size": 38.1}}}, {"quantity": "the adsorption energy, in eV", "methods_and_checks": ["Plane-wave PAW DFT on slabs in VASP 6.6.1, with no zero-point terms. A learned potential proposed the structures, r²SCAN+rVV10 converged them, and any other method is a single point on those. Where 17 saddles from the same search were set against experiments, mostly for small molecules on silicon and metals, r²SCAN+rVV10's energy from the gas was off by 0.38 eV on average (70% of their mean size), and too low in 16. Against seven measured activation energies of eliminations from silanes, halodisilanes and germanes in the gas, r²SCAN+rVV10 with zero-point terms was off by 0.18 eV on average (8%), and missed our mark on the changes between like reactions (0.28 eV off, or about 100% of their mean size). On those molecules ωB97M-V (7%) and CCSD(T) (5%) met our marks. The highest step of one atom's removal didn't predict the measured activation energies of eight whole etches of Si and SiO₂, and missed our mark. Three of those, all by halogens or their atoms, had a stage for which no path to a stable product was found, and the other five were off by 0.8 eV on average (about 80%). These checks, and any counts of repeated searches, are from calculations in our DFT code, another code. The quickest 26 of 28 steps that were searched afresh in both codes had the same sort of outcome, though in one a search found only a part of the path. Their r²SCAN+rVV10 barriers and other energies differed by a mean 0.018 eV (under 2%), and by at most 0.05 eV but for two reaction energies (0.13 and 0.28 eV), whose searches probably found different products. The other 2 weren't compared. RPBE has no dispersion term, so can put a state that dispersion binds, as it does a large adsorbed molecule, far too high. The methods' agreement is therefore also counted without it. A value “on a cluster” is a hybrid's on the slab, corrected to the named method on a cluster that is cut from it, and so isn't independent of that hybrid's."], "members": [{"member": "Br₂", "note": "Its own record lists a doubt.", "r²SCAN+rVV10": -0.27, "HSE06-D3(BJ)": -0.28, "rev-vdW-DF2": -0.24, "RPBE": 0.19, "ωB97M-V on a cluster": -0.26}, {"member": "Cl₂", "note": "Its own record lists a doubt. A search for the etchant's first reaction there has a record of its own.", "r²SCAN+rVV10": -0.24, "CCSD(T) on a cluster": -0.21, "HSE06-D3(BJ)": -0.22, "rev-vdW-DF2": -0.21, "RPBE": 0.17, "ωB97M-V on a cluster": -0.22}, {"member": "HCl", "r²SCAN+rVV10": -0.22, "CCSD(T) on a cluster": -0.18, "HSE06-D3(BJ)": -0.19, "rev-vdW-DF2": -0.18, "RPBE": 0.21, "ωB97M-V on a cluster": -0.19}, {"member": "H₂O", "r²SCAN+rVV10": -0.56, "CCSD(T) on a cluster": -0.47, "HSE06-D3(BJ)": -0.45, "rev-vdW-DF2": -0.48, "RPBE": 0.01, "ωB97M-V on a cluster": -0.5}], "agreement": {"margin": 0.03, "all methods but RPBE and ωB97M-V on a cluster and CCSD(T) on a cluster": {"on_each_member's_sign": {"agree": 4, "disagree": 0}, "on_each_pair's_order": {"agree": 4, "disagree": 0, "too_close_to_tell": 2}}, "all methods": {"on_each_member's_sign": {"agree": 0, "disagree": 3, "too_close_to_tell": 1}, "on_each_pair's_order": {"agree": 3, "disagree": 0, "too_close_to_tell": 3}}, "HSE06-D3(BJ) against r²SCAN+rVV10": {"on_each_member's_sign": {"agree": 4, "disagree": 0}, "on_each_pair's_order": {"agree": 4, "disagree": 0, "too_close_to_tell": 2}, "mean_difference": 0.0375, "mean_absolute_difference_as_percent_of_the_mean_size": 13.2, "mean_absolute_difference_in_changes_between_members_as_percent_of_their_mean_size": 35.2}, "rev-vdW-DF2 against r²SCAN+rVV10": {"on_each_member's_sign": {"agree": 4, "disagree": 0}, "on_each_pair's_order": {"agree": 4, "disagree": 0, "too_close_to_tell": 2}, "mean_difference": 0.045, "mean_absolute_difference_as_percent_of_the_mean_size": 14.0, "mean_absolute_difference_in_changes_between_members_as_percent_of_their_mean_size": 15.2}, "RPBE against r²SCAN+rVV10": {"on_each_member's_sign": {"agree": 0, "disagree": 3, "too_close_to_tell": 1}, "on_each_pair's_order": {"agree": 3, "disagree": 0, "too_close_to_tell": 3}, "mean_difference": 0.468, "mean_absolute_difference_as_percent_of_the_mean_size": 145.0, "mean_absolute_difference_in_changes_between_members_as_percent_of_their_mean_size": 48.6}, "ωB97M-V on a cluster against r²SCAN+rVV10": {"on_each_member's_sign": {"agree": 4, "disagree": 0}, "on_each_pair's_order": {"agree": 4, "disagree": 0, "too_close_to_tell": 2}, "mean_difference": 0.03, "mean_absolute_difference_as_percent_of_the_mean_size": 9.3, "mean_absolute_difference_in_changes_between_members_as_percent_of_their_mean_size": 15.2}, "CCSD(T) on a cluster against r²SCAN+rVV10": {"on_each_member's_sign": {"agree": 3, "disagree": 0}, "on_each_pair's_order": {"agree": 2, "disagree": 0, "too_close_to_tell": 1}, "mean_difference": 0.0533, "mean_absolute_difference_as_percent_of_the_mean_size": 15.7, "mean_absolute_difference_in_changes_between_members_as_percent_of_their_mean_size": 17.6}}}, {"quantity": "the reaction energy, in eV", "methods_and_checks": ["Plane-wave PAW DFT on slabs in VASP 6.6.1, with no zero-point terms. A learned potential proposed the structures, r²SCAN+rVV10 converged them, and any other method is a single point on those. Where 17 saddles from the same search were set against experiments, mostly for small molecules on silicon and metals, r²SCAN+rVV10's energy from the gas was off by 0.38 eV on average (70% of their mean size), and too low in 16. Against seven measured activation energies of eliminations from silanes, halodisilanes and germanes in the gas, r²SCAN+rVV10 with zero-point terms was off by 0.18 eV on average (8%), and missed our mark on the changes between like reactions (0.28 eV off, or about 100% of their mean size). On those molecules ωB97M-V (7%) and CCSD(T) (5%) met our marks. The highest step of one atom's removal didn't predict the measured activation energies of eight whole etches of Si and SiO₂, and missed our mark. Three of those, all by halogens or their atoms, had a stage for which no path to a stable product was found, and the other five were off by 0.8 eV on average (about 80%). These checks, and any counts of repeated searches, are from calculations in our DFT code, another code. The quickest 26 of 28 steps that were searched afresh in both codes had the same sort of outcome, though in one a search found only a part of the path. Their r²SCAN+rVV10 barriers and other energies differed by a mean 0.018 eV (under 2%), and by at most 0.05 eV but for two reaction energies (0.13 and 0.28 eV), whose searches probably found different products. The other 2 weren't compared. RPBE has no dispersion term, so can put a state that dispersion binds, as it does a large adsorbed molecule, far too high. The methods' agreement is therefore also counted without it. A value “on a cluster” is a hybrid's on the slab, corrected to the named method on a cluster that is cut from it, and so isn't independent of that hybrid's."], "members": [{"member": "Br₂", "note": "Its own record lists a doubt. It's to the lowest product found. The path's own is -1.43 eV in r²SCAN+rVV10. ", "r²SCAN+rVV10": -1.82, "HSE06-D3(BJ)": -1.77, "rev-vdW-DF2": -1.57, "RPBE": -0.46}, {"member": "Cl₂", "note": "Its own record lists a doubt. A search for the etchant's first reaction there has a record of its own. It's to the lowest product found, which is at another bond or site than the path. The path's own is -2.59 eV in r²SCAN+rVV10.", "r²SCAN+rVV10": -2.88, "HSE06-D3(BJ)": -2.7, "rev-vdW-DF2": -2.57, "RPBE": -1.57}, {"member": "HCl", "r²SCAN+rVV10": -0.81, "CCSD(T) on a cluster": -0.75, "HSE06-D3(BJ)": -0.68, "rev-vdW-DF2": -0.68, "RPBE": -0.19, "ωB97M-V on a cluster": -0.83}, {"member": "H₂O", "note": "It's to the lowest product found, which is at another bond or site than the path. The path's own is -1.07 eV in r²SCAN+rVV10.", "r²SCAN+rVV10": -1.12, "HSE06-D3(BJ)": -0.91, "rev-vdW-DF2": -0.95, "RPBE": -0.44}], "agreement": {"margin": 0.03, "all methods but RPBE and CCSD(T) on a cluster and ωB97M-V on a cluster": {"on_each_member's_sign": {"agree": 4, "disagree": 0}, "on_each_pair's_order": {"agree": 6, "disagree": 0}}, "all methods": {"on_each_member's_sign": {"agree": 4, "disagree": 0}, "on_each_pair's_order": {"agree": 5, "disagree": 0, "too_close_to_tell": 1}}, "HSE06-D3(BJ) against r²SCAN+rVV10": {"on_each_member's_sign": {"agree": 4, "disagree": 0}, "on_each_pair's_order": {"agree": 6, "disagree": 0}, "mean_difference": 0.142, "mean_absolute_difference_as_percent_of_the_mean_size": 8.6, "mean_absolute_difference_in_changes_between_members_as_percent_of_their_mean_size": 7.7}, "rev-vdW-DF2 against r²SCAN+rVV10": {"on_each_member's_sign": {"agree": 4, "disagree": 0}, "on_each_pair's_order": {"agree": 6, "disagree": 0}, "mean_difference": 0.215, "mean_absolute_difference_as_percent_of_the_mean_size": 13.0, "mean_absolute_difference_in_changes_between_members_as_percent_of_their_mean_size": 9.0}, "RPBE against r²SCAN+rVV10": {"on_each_member's_sign": {"agree": 4, "disagree": 0}, "on_each_pair's_order": {"agree": 5, "disagree": 0, "too_close_to_tell": 1}, "mean_difference": 0.993, "mean_absolute_difference_as_percent_of_the_mean_size": 59.9, "mean_absolute_difference_in_changes_between_members_as_percent_of_their_mean_size": 41.2}}}]}